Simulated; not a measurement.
{"formula": "Ca3PCl3", "space_group": "Pm-3m", "property": "dielectric response", "method": {"name": "r²SCAN perturbation theory for the field, and r²SCAN+rVV10 finite displacements for the vibrations, at 0 K", "program": "dft", "known_error": "In our tests against measurements, in r²SCAN, electronic permittivities of main-group and closed-shell compounds were typically 4% too high (65 crystals), and static ones under 20 were 4% off (85, mostly measured at room temperature)."}, "notes": ["The indices and the reflectance, at normal incidence, hold well below the gap and above the vibrations, and the polarisability is by Clausius and Mossotti's relation.", "Tensors have x along a and y in the plane of a and b, and a Born tensor is that of the atom at its site's listed position, with a row for each direction of the field.", "The listed frequencies are harmonic, at Γ and transverse, with each degenerate set given once. Stability away from Γ wasn't calculated.", "The remaining notes are on the crystal's structure and ground state.", "The gap in r²SCAN+rVV10 is typically 20 to 30% too narrow, by our tests."], "caution": "The crystal's structure or ground state is in some doubt; see the notes after the results.", "values": {"static_permittivity": 9.06, "electronic_permittivity": 4.07, "ionic_permittivity": 5.0, "refractive_index": 2.02, "principal_refractive_indices": [2.016, 2.016, 2.016], "birefringence": 0.0, "reflectance_below_the_gap": 0.114, "electronic_polarisability_Å3_per_formula_unit": 21.8, "static_permittivity_tensor": [[9.06, 0, 0], [0, 9.06, 0], [0, 0, 9.06]], "electronic_permittivity_tensor": [[4.07, 0, 0], [0, 4.07, 0], [0, 0, 4.07]], "born_charges_e": [{"site": "Ca", "mean": 2.32, "tensor": [[2.9, 0, 0], [0, 2.03, 0], [0, 0, 2.03]]}, {"site": "P", "mean": -2.86}, {"site": "Cl", "mean": -1.36, "tensor": [[-0.53, 0, 0], [0, -1.78, 0], [0, 0, -1.78]]}], "infrared_active_frequencies_cm-1": [74, 167, 205, 286], "permittivity_that_each_adds": [0.6, 0.03, 3.16, 1.21], "other_optical_frequencies_cm-1": [95, 204], "highest_polar_longitudinal_frequency_cm-1": 351}, "structure": {"cell": {"a": 5.655}, "sites": [["Ca", "3c", 0, 0.5, 0.5], ["P", "1b", 0.5, 0.5, 0.5], ["Cl", "3d", 0.5, 0, 0]], "relaxed_in": "r²SCAN+rVV10", "starting_structure": "a measured one from the Crystallography Open Database"}, "ground_state": {"method": "r²SCAN+rVV10", "program": "dft", "energy_above_hull_meV_per_atom": 0, "magnetic_order": "none"}, "notes_on_the_results": {"notes": ["Of the 5.00 that the ions add to the mean permittivity, 3.16 comes from the vibration at 205 cm⁻¹ (kinetic energy 60% Cl and 40% Ca), 1.21 from that at 286 cm⁻¹ (63% P and 35% Ca) and 0.60 from that at 74 cm⁻¹ (86% Cl). The polar vibrations' mean frequency, weighted by what each adds and taken over inverse squares, is 158 cm⁻¹.", "The lowest optical vibration's kinetic energy is 86% Cl, and the highest one's 63% P and 35% Ca.", "The structure's symmetry forbids piezoelectricity.", "The remaining notes are on the crystal's structure and ground state.", "Learned potentials relaxed some other structures of this formula and put them higher, and DFT didn't calculate them, so one may still be lower."]}, "run_times": {"this_property": ["r²SCAN+rVV10 finite-difference Γ-point phonons with their ground state (7 atoms, 5×5×5 k-mesh): 16 s on 16 vCPUs (AMD EPYC).", "r²SCAN DFPT permittivity and Born charges with their ground state (7 atoms, 5×5×5 k-mesh, further k-points of its own for the field's response): 22 s on 4 vCPUs (AMD EPYC).", "Together these used 5.7 vCPU-minutes."]}}